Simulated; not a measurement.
{"material": "MgAg2Cd", "space_group": "Fm-3m (225)", "method": "Plane-wave PAW DFT in our DFT code, on a perfect, fully ordered crystal, which may really be disordered, or stable only at another pressure or temperature. The main method, r²SCAN, relaxed it at 0 K within its space group, and searched its primitive cell for a lower electronic or magnetic state. Its Fermi surface is in r²SCAN, PBEsol, LAK (the meta-GGA of Lebeda, Aschebrock and Kümmel), HSE06 and r²SCAN with spin–orbit coupling, all from that structure and any moments, with no further search. Spin–orbit coupling is left out unless it's named. The interpolated bands were cut into sheets at a row of energies, for a thermal mean at 295 K, and Chambers's formula was summed over the electrons' semiclassical orbits on them, without magnetic breakdown. Except in any section on phonons, the scattering isn't calculated. Every state is assumed to have either the same mean free path λ or the same relaxation time, whose size then cancels from the weak-field Hall coefficient. In r²SCAN with spin–orbit coupling the sheets are the program's coarser ones, since the run with the usual ones failed. The Hall tensors for assumed scattering in r²SCAN with spin–orbit coupling, at 295 K, and any bands' parts of them, come instead from further runs, in which our own code summed the weak-field limit of Chambers's formula over the sheets' triangles, with no orbits. Those sheets were cut at the usual accuracy, though in r²SCAN with spin–orbit coupling without the program's optional refinement.", "definitions": "The Hall tensor R is that of E = (R B) × J, and is negative for electrons. Its mean is a third of its trace. The Hall density is 1/|eR|, from that mean, and counts the carriers only for a single round pocket. ρλ is the resistivity times an equal path, and its mean is that of the mean conductivity. The Hall mobility is the size of the mean R over the mean resistivity, so in an anisotropic metal it mixes directions. It's left out where the anisotropy is extreme, or puts it above the mobility for every choice of axes. The ballistic conductance is per area of the named plane. x lies along a, y in the plane of a and b, and z at right angles to both.", "tests": "Our tests, as shares of a Hall tensor's largest component (or of 0.5e-10 m³/C, if that is more), for assumed scattering: in the main method, finer meshes and sheets moved about 4,000 metals' tensors at 0 K by a median 0.3%, about one in 100 by over 10%, and the worst by 56%. Our own sum over the triangles stands in for the orbits where the usual sheets failed, where ρλ differs over tenfold between directions, or where the tensors at 0 and 295 K lie very far apart. In PBEsol, VASP with BoltzTraP2 repeated 131 cells of up to 8 atoms within a median 2.5% for equal paths and 5% for equal times, though a tenth were over about 20% off, and the worst 73%. The finer settings moved the mean transverse magnetoresistance at 100 T nm by a median 0.3% of itself and up to 20%, where it's over 0.001%. HSE06's k-mesh is twice as coarse as the others', and neither it nor the phonons' meshes were tested.", "lab_check": "Our Hall coefficients missed their lab check, which was fixed beforehand for equal paths. In 15 nonmagnetic compounds at room temperature, two of them silicides and none an aluminide, the main method's differed from the measured ones by a median 59%, with one sign wrong, and 5 of 14 elements' signs were wrong too. For equal times the compounds' differed by 57%, with no sign wrong. With the phonons' own scattering they differed by 39%, with no sign wrong, in the 14 that gave a value. Most of the measurements are of films or were read off figures, and three doubtful ones were left out. Other studies of three of our worst misses, which we looked for only afterwards, differ from those used by up to tenfold and lie nearer to ours, so these figures may overstate our errors up to twofold.", "series": ["Crystals in Fm-3m with 2 Ag, 1 Mg and 1 X in the primitive cell: Hall coefficients"], "doubts": ["Some of these results are doubtful; see the notes after them."], "with_the_phonons'_scattering": {"method": "The linearised Boltzmann equation was solved at 295 K, at each functional's own 0 K lattice and without spin–orbit coupling, with harmonic phonons and their couplings from density-functional perturbation theory. It leaves out thermal expansion, anharmonicity, defects and all other scattering. The mean free path is ρλ over the resistivity, averaged over three axes.", "by_method": {"r²SCAN": {"Hall_coefficient_1e-10_m3_C": 0.325, "resistivity_uohm_cm": 4.4, "mean_free_path_nm": 21.3, "Hall_mobility_cm2_V_s": 7.4, "cell_lengths_A": [6.641, 6.641, 6.641]}, "PBEsol": {"Hall_coefficient_1e-10_m3_C": 0.333, "resistivity_uohm_cm": 4.43, "mean_free_path_nm": 20.8, "Hall_mobility_cm2_V_s": 7.5, "cell_lengths_A": [6.583, 6.583, 6.583]}, "RPBE": {"Hall_coefficient_1e-10_m3_C": 0.278, "resistivity_uohm_cm": 5.31, "mean_free_path_nm": 18.3, "Hall_mobility_cm2_V_s": 5.2, "cell_lengths_A": [6.81, 6.81, 6.81]}}, "the_resistivity's_lab_check": "This method missed its lab check. At room temperature the main method differed from the measured phonon-limited resistivities of 10 compounds by a factor of 1.6 on average (7 too low). Studies of one compound can differ by 70%. It differed from 16 less certain values, most of which include defects' resistance, by a factor of 1.9 on average (15 too low)."}, "Hall_coefficient_at_295_K_for_assumed_scattering_1e-10_m3_C": {"r²SCAN": {"equal_mean_free_paths": 0.598, "equal_relaxation_times": 0.196}, "PBEsol": {"equal_mean_free_paths": 0.581, "equal_relaxation_times": 0.196}, "LAK": {"equal_mean_free_paths": 0.608, "equal_relaxation_times": 0.143}, "HSE06": {"equal_mean_free_paths": 0.6, "equal_relaxation_times": 0.153}, "r²SCAN with spin–orbit coupling": {"equal_mean_free_paths": 0.595, "equal_relaxation_times": 0.19}}, "its_mean_for_equal_paths": {"sign": "All 5 methods with a value have it positive, though they share that assumption.", "range_across_methods_1e-10_m3_C": 0.027, "as_percent_of_their_mean_size": 4.5}, "from_that_mean": {"r²SCAN": {"sign": "as of holes", "Hall_density_1e22_per_cm3": 10.4, "Hall_density_per_atom": 1.91, "Hall_mobility_for_each_nm_of_path_cm2_V_s": 0.638}, "PBEsol": {"sign": "as of holes", "Hall_density_1e22_per_cm3": 10.7, "Hall_density_per_atom": 1.97, "Hall_mobility_for_each_nm_of_path_cm2_V_s": 0.622}, "LAK": {"sign": "as of holes", "Hall_density_1e22_per_cm3": 10.3, "Hall_density_per_atom": 1.88, "Hall_mobility_for_each_nm_of_path_cm2_V_s": 0.652}, "HSE06": {"sign": "as of holes", "Hall_density_1e22_per_cm3": 10.4, "Hall_density_per_atom": 1.9, "Hall_mobility_for_each_nm_of_path_cm2_V_s": 0.644}, "r²SCAN with spin–orbit coupling": {"sign": "as of holes", "Hall_density_1e22_per_cm3": 10.5, "Hall_density_per_atom": 1.92, "Hall_mobility_for_each_nm_of_path_cm2_V_s": 0.634}}, "by_band_in_r²SCAN_for_equal_paths": {"about": "The bands near the Fermi level, upwards in energy, but for those with next to no part. Two that a screw axis sticks together on a face of the zone count as one.", "bands": [{"percent_of_the_conductivity": 13.8, "part_of_the_mean_Hall_coefficient_1e-10_m3_C": 0.503}, {"percent_of_the_conductivity": 43.5, "part_of_the_mean_Hall_coefficient_1e-10_m3_C": 0.408}, {"percent_of_the_conductivity": 42.7, "part_of_the_mean_Hall_coefficient_1e-10_m3_C": -0.312}]}, "magnetoresistance": {"about": "The rise of the resistivity in a field, in % and to no finer than 0.001, for equal paths. It depends only on the field times the path. A mean is over fields and currents along x, y and z. These values have no lab check.", "transverse_mean": {"r²SCAN": {"100 T nm": 0.79, "1000 T nm": 23.0}, "PBEsol": {"100 T nm": 0.81, "1000 T nm": 23.0}, "LAK": {"100 T nm": 0.84, "1000 T nm": 23.0}, "HSE06": {"100 T nm": 0.85, "1000 T nm": 23.0}, "r²SCAN with spin–orbit coupling": {"100 T nm": 0.72, "1000 T nm": 22.0}}, "longitudinal_mean": {"r²SCAN": {"100 T nm": 0.31, "1000 T nm": 11.0}, "PBEsol": {"100 T nm": 0.32, "1000 T nm": 11.0}, "LAK": {"100 T nm": 0.31, "1000 T nm": 10.0}, "HSE06": {"100 T nm": 0.31, "1000 T nm": 11.0}, "r²SCAN with spin–orbit coupling": {"100 T nm": 0.29, "1000 T nm": 10.0}}}, "Fermi_surface": {"r²SCAN": {"rho_lambda_1e-16_ohm_m2": 9.37, "mean_speed_1e5_m_s": 14.6, "ballistic_conductance_1e15_S_m2": {"(001)": 0.799, "(110)": 0.783, "(111)": 0.823}}, "PBEsol": {"rho_lambda_1e-16_ohm_m2": 9.34, "mean_speed_1e5_m_s": 14.0, "ballistic_conductance_1e15_S_m2": {"(001)": 0.803, "(110)": 0.786, "(111)": 0.825}}, "LAK": {"rho_lambda_1e-16_ohm_m2": 9.33, "mean_speed_1e5_m_s": 14.8, "ballistic_conductance_1e15_S_m2": {"(001)": 0.8, "(110)": 0.786, "(111)": 0.829}}, "HSE06": {"rho_lambda_1e-16_ohm_m2": 9.33, "mean_speed_1e5_m_s": 16.0, "ballistic_conductance_1e15_S_m2": {"(001)": 0.802, "(110)": 0.786, "(111)": 0.828}}, "r²SCAN with spin–orbit coupling": {"rho_lambda_1e-16_ohm_m2": 9.4, "mean_speed_1e5_m_s": 14.5, "ballistic_conductance_1e15_S_m2": {"(001)": 0.796, "(110)": 0.781, "(111)": 0.821}}}, "at_0_K": {"Hall_coefficient_1e-10_m3_C": {"r²SCAN": {"equal_mean_free_paths": 0.598, "equal_relaxation_times": 0.196}}, "largest_change_of_a_component_with_finer_meshes_and_sheets_in_r²SCAN": {"equal_mean_free_paths": {"1e-10_m3_C": 0.001, "percent_of_the_largest_component": 0.1}, "equal_relaxation_times": {"1e-10_m3_C": 0.001, "percent_of_the_largest_component": 0.6}}}, "copper_calculated_likewise": {"Hall_coefficient_at_295_K_1e-10_m3_C": {"with_the_phonons'_scattering": {"r²SCAN": -0.399, "PBEsol": -0.389, "RPBE": -0.477}, "equal_mean_free_paths": {"r²SCAN": -0.357, "PBEsol": -0.358, "LAK": -0.35, "HSE06": -0.375}, "equal_relaxation_times": {"r²SCAN": -0.452, "PBEsol": -0.453, "LAK": -0.444, "HSE06": -0.472}}, "transverse_magnetoresistance_at_100_T_nm_percent": {"r²SCAN": 0.027, "PBEsol": 0.027, "LAK": 0.027, "HSE06": 0.028}}, "structure_in_r²SCAN": {"conventional_cell": {"lengths_A": [6.6408, 6.6408, 6.6408], "angles_deg": [90.0, 90.0, 90.0]}, "primitive_vectors_A": [[0.0, 3.3204, 3.3204], [3.3204, 0.0, 3.3204], [3.3204, 3.3204, 0.0]], "fractional_sites": [["Mg", 0.0, 0.0, 0.0], ["Ag", 0.25, 0.25, 0.25], ["Ag", 0.75, 0.75, 0.75], ["Cd", 0.5, 0.5, 0.5]]}, "notes_on_the_results": {"doubts": ["In HSE06 the program warned of a possible lower state, with a gap or unpaired spins, though true metals can get that warning too. None was searched for."]}, "run_times": ["r²SCAN relaxation of the crystal, with a search for lower electronic states, in our DFT code (4 atoms): 33 s on 32 vCPUs (Intel Xeon).", "r²SCAN Fermi sheets at 295 K, with their orbits in a magnetic field, in our DFT code (4 atoms): 181 s on 16 vCPUs (AMD EPYC).", "r²SCAN Fermi sheets at 0 K, with their orbits in a magnetic field, in our DFT code, 2 runs (4 atoms): 23 to 26 s each on 16 vCPUs (Intel Xeon).", "PBEsol Fermi sheets at 295 K, with their orbits in a magnetic field, in our DFT code (4 atoms): 195 s on 16 vCPUs (Intel Xeon).", "LAK Fermi sheets at 295 K, with their orbits in a magnetic field, in our DFT code (4 atoms): 156 s on 16 vCPUs (AMD EPYC 9755).", "HSE06 Fermi sheets at 295 K, with their orbits in a magnetic field, in our DFT code (4 atoms): 172 s on 16 vCPUs (AMD EPYC 9755).", "r²SCAN with spin–orbit coupling Fermi sheets at 295 K, with their orbits in a magnetic field, in our DFT code, in which at least one calculation stopped for want of memory: 29 s on 16 vCPUs (AMD EPYC 9755).", "r²SCAN with spin–orbit coupling Fermi sheets at 295 K, with their orbits in a magnetic field, in our DFT code (4 atoms): 67 s on 16 vCPUs (Intel Xeon).", "r²SCAN phonons and their Hall coefficient, in our DFT code (4 atoms): 506 s on 32 vCPUs (AMD EPYC).", "PBEsol relaxation of the crystal, with a search for lower electronic states, in our DFT code (4 atoms): 33 s on 32 vCPUs (AMD EPYC).", "PBEsol phonons and their Hall coefficient, in our DFT code (4 atoms): 761 s on 32 vCPUs (Intel Xeon).", "RPBE relaxation of the crystal, with a search for lower electronic states, in our DFT code (4 atoms): 34 s on 32 vCPUs (AMD EPYC).", "RPBE phonons and their Hall coefficient, in our DFT code (4 atoms): 332 s on 32 vCPUs (AMD EPYC).", "r²SCAN with spin–orbit coupling Fermi sheets at 295 K, for the sum over their triangles, in our DFT code (4 atoms): 44 s on 16 vCPUs (Intel Xeon)."]}